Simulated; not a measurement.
{"formula": "Ca3PuHf2N6", "space_group": "C2/m", "property": "refractive index and optical absorption", "method": {"name": "r²SCAN by independent particles, moved to HSE06's gap, without excitons, local fields, phonons or spin–orbit coupling", "program": "dft", "known_error": "We have no test on magnets, and in our tests on 54 other crystals with direct gaps over 1.2 eV, it missed the refractive index measured below the gap by 3% on average."}, "notes": ["Spin–orbit coupling, which is left out, splits a partly filled f shell, and may change the gap and this spectrum markedly.", "The onsets share the error of HSE06's gap. We have no test on such magnets, and in our tests on four magnetic dioxides of actinides HSE06 missed the measured gap by 0.3 eV on average.", "Coordinates of k are in the reciprocal axes of the conventional cell.", "The remaining notes are on the crystal's structure and ground state.", "A partly filled 5f shell has several states in r²SCAN, and a calculation can end in one that is up to 0.1 eV per atom above the lowest, with another gap and another ranking of the magnetic orders.", "r²SCAN puts the filled 5f levels of plutonium too high and the empty ones too low, so the real gap may be much wider than r²SCAN's.", "The ground state's two gaps alone don't show whether spin–orbit coupling has inverted the bands.", "With spin–orbit coupling a gap in r²SCAN is usually too narrow, unless the bands are inverted, so it needn't be nearer the real one than the gap without.", "r²SCAN can choose the wrong magnetic order, or give one to a crystal that really has none."], "caution": "The crystal's structure or ground state is in some doubt; see the notes after the results.", "structure": {"cell": {"a": 14.832, "b": 3.345, "c": 6.832, "beta": 104.49}, "sites": [["Ca", "2a", 0, 0, 0], ["Ca", "4i", 0.3304, 0, 0.6684], ["Pu", "2c", 0, 0, 0.5], ["Hf", "4i", 0.3306, 0, 0.1613], ["N", "4i", 0.1636, 0, 0.614], ["N", "4i", 0.176, 0, 0.066], ["N", "4i", 0.4872, 0, 0.2581]], "relaxed_in": "r²SCAN", "starting_structure": "a calculated one from the Alexandria database"}, "values": {"refractive_index_at_long_wavelengths": 2.87, "electronic_permittivity": 8.25, "refractive_index_at_589_nm": 3.13, "refractive_index_at_589_nm_by_polarisation": {"at 31° from a": 2.8, "at 46° from c": 3.02, "along b": 3.56}, "birefringence_at_long_wavelengths": 0.535, "birefringence_at_589_nm": 0.756, "abbe_number": null, "onset_of_direct_absorption_at_1_per_μm_eV": 1.44, "onset_above_band_gap_eV": 0.04, "onset_of_direct_absorption_at_10_per_μm_eV": 1.93, "direct_absorption_at_589_nm_per_μm": 14, "efficiency_of_an_ideal_solar_cell_0.5_μm_thick_by_direct_absorption_percent": 31.7}, "ground_state": {"method": "r²SCAN", "program": "dft", "energy_above_hull_meV_per_atom": 13, "magnetic_order": "ferromagnetic", "kind_of_order_is_decided_in_this_method": false}, "notes_on_the_results": {"notes": ["Every transition is moved up by 1.07 eV, which makes the least direct gap 1.44 eV, as in HSE06. The band gap in HSE06 is 1.40 eV, and without phonons nothing is absorbed between the two.", "The transition across r²SCAN's least direct gap, at the zone-boundary point k = (0.5, 0.5, 0), is allowed: its Kane energy 2|p|²/m is 1.09 eV, as a mean over polarisations.", "Some polarisation reaches 1 per μm at 1.44 eV, and at 1.79 eV all of them do, a spread of 0.36 eV. The first polarisation lies at 51° from c and the last at 37° from a, 89° apart.", "Up to 8 eV, the mean ε₂, smoothed by 0.1 eV, has peaks of 4.6 at 2.2 eV and 6.1 at 5.5 eV.", "Light of 589 nm lies above the direct gap, so the index there is the real part of a complex one, which we haven't tested and which can change fast with the wavelength. The mean index doesn't rise from 656 nm to 486, where it is 3.13 and 2.65, so it has no Abbe number.", "Sunlight (AM1.5G) offers 32.9 mA/cm² above the band gap of 1.40 eV, of which a film 500 nm thick on a mirror, with no reflection at its front, absorbs 31.3. With only the radiative loss of a perfect absorber with that gap, a film's efficiency would be 31.7%. That is as uncertain as the absorption near the edge.", "The shift exceeds the gap that it corrects, so the strength of the absorption near the edge is uncertain. Where that absorption is strong, the index is uncertain too, even at long wavelengths. In a magnet one shift for all transitions is crude, and those within an ion's own shell, which colour many such crystals, are missing. With Pu, spin–orbit coupling could lower the edge by anything from almost nothing to about 1.2 eV, and no value from this spectrum is corrected for that. If p, d or f levels of Pu form a band edge, spin–orbit coupling mixes them, which can shrink the spread between polarisations. r²SCAN misplaces the f levels of Pu, so the transitions from or to them are unreliable.", "The remaining notes are on the crystal's structure and ground state.", "The ground state's moments on plutonium are the spins alone, without the orbital moments that spin–orbit coupling brings. The real moments on plutonium, and their order, may be quite different, or they may vanish.", "The magnetic order is undecided, since the lowest states are too close to rank with confidence.", "The gap depends on the order: in r²SCAN and on the same k-points, another state, with opposed spins and no net moment, has a gap that is 0.16 eV wider."]}, "run_times": {"this_property": ["HSE06 single point with band energies, 2 runs (12 atoms, 36 k-points, bands at 5 k-points, spin-polarised): 1.7 to 4.4 min each on 16 vCPUs.", "PBEsol+U single point, 2 runs (12 atoms, 15 k-points, spin-polarised): 9 to 10 s each on 4 vCPUs (Intel Xeon).", "PBEsol+U search for the lowest filling of the orbitals (12 atoms, 15 k-points, spin-polarised, light settings): 39 s on 4 vCPUs (Intel Xeon).", "r²SCAN single point with independent-particle optics, 2 runs (12 atoms, 288 k-points, spin-polarised): 1.7 min (1 k-point for the optics, 52 empty bands) and 15 min (73 empty bands, k·p interpolation between the k-points) on 16 vCPUs (Intel Xeon).", "Together these used 6.1 vCPU-hours."]}}